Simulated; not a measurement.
{"material": "amorphous SiO₂/largely crystalline HfO₂ with an oxide layer of 50% Cs and 50% Tl", "family": "dipole layers between amorphous silica and largely crystalline hafnia", "design": {"dopant": "Tl", "codopant": "Cs", "share": 50}, "added_cations_1e14_per_cm2": {"Cs": 3.63, "Tl": 3.63}, "method": "Learned potentials made this structure. NEP89 quenched the two films, and PET-MAD relaxed them, and then, with every mass set to 25 u, melted the middle of the stack at 5000 K, held it at 3200 K for 4.5 ps, cooled it to 1400 K in 9 ps and then to 100 K, and relaxed it. r²SCAN at 500 eV (PAW, Γ point, dipole correction) then relaxed it for up to 12 steps, towards 0.12 eV/Å. Atoms tagged 0 stayed where the potentials put them, and those tagged 2 moved as one body. The undoped stacks' and crystalline oxides' values were calculated beforehand in the DFT code, with the same PAW files. A threshold shift is the vacuum step of a blank, which is the same stack with a layer of HfO₂, less this stack's.", "check_against_measurements": "This method missed its check: for six elements, differences between mean shifts were 0.32 V off, where 0.25 was allowed and predicting no change gives 0.44. That supports a large change's direction, and not its size. The other quantities are unchecked. No measured shift was compared for Cs. No measured shift was compared for Tl.", "limits": "There is no silicon channel, gate metal or fixed charge, and the layer was put at the interface by hand. The potentials have no explicit long-range electrostatics. PET-MAD's energies favour large dipoles more than r²SCAN's do, so it probably exaggerates differences between layers. The slab's free faces can set its gap. The melt's height is fixed by an assumed volume for each oxide, which the added thickness mostly repeats.", "note": "This is one small glass. Its step scatters from glass to glass by 0.6 to 1.2 V, depending on the layer, so only the mean of many is a prediction. A state's shares are as the DFT code divides it among the atoms, and another division would give other shares.", "zero_of_the_shifts": "The blank only adds HfO₂ to HfO₂, which should shift nothing, yet its vacuum step lies 0.26 ± 0.05 V from that of the stack with no layer, for an unknown cause. So the zero of these shifts is unsure by about that much, and those from the blank were mostly more negative than the measured ones.", "threshold_shift_of_all_cells_V": {"mean": -1.722, "standard_error": 0.103, "cells": 122, "mean_from_the_stack_with_no_layer": -1.457}, "r2SCAN": {"vacuum_step_hafnia_less_silica_eV": 0.304, "slab_gap_eV": 3.094, "highest_filled_state_shares": {"Si": 0.0, "O": 0.65, "Hf": 0.04, "Tl": 0.3, "Cs": 0.01}, "lowest_empty_state_shares": {"Si": 0.02, "O": 0.26, "Hf": 0.02, "Tl": 0.56, "Cs": 0.14}, "threshold_shift_V": -1.905, "largest_force_left_eV_per_angstrom": 0.052, "dopants": {"Cs": {"effective_coordination_number": 4.42, "oxygen_bond_angstrom": 3.107, "share_of_its_oxygens_on_Si": 0.44, "share_of_its_oxygens_on_Hf": 0.56}, "Tl": {"effective_coordination_number": 2.62, "oxygen_bond_angstrom": 2.411, "share_of_its_oxygens_on_Si": 0.0, "share_of_its_oxygens_on_Hf": 1.0}}, "Si_O_Si_bridges": 47, "oxygens_on_one_Si": 2, "O_O_bonds": 0}, "structure_from_the_learned_potentials": {"cell_angstrom": [10.5, 10.5, 30.0], "elements": "Si Si Si Si O Si O O O O O O O O Si O Si O O O O Si Si O Si O Si Si O Si O Si O O Si O O Si Si O Si O O O Si O Si O O O O O O O O Si O O O Si O O O O O O Si O O O Si O O O O Hf Hf Hf O O Hf O Hf O Hf O O Hf O O Hf Hf O O Hf Hf O O Hf Hf O O O O Hf O O Hf O Hf O O Hf O O O O O O O Hf O O O O Hf Hf O O O O O Hf Hf O O O O O O O O Hf Hf Tl O Tl O Tl Tl Cs Cs O Cs Cs O", "tags": "101101010100101010011001100100000010100100011100110111110010110101011110122222222111122111122121111111221112212121212212111211212211122212122222111111111111", "positions_angstrom": [[5.192, 9.959, 11.81], [0.029, 0.477, 6.334], [3.898, 2.058, 11.882], [1.408, 1.166, 10.037], [0.359, 4.674, 5.695], [9.3, 2.572, 11.094], [9.82, 3.483, 7.717], [8.645, 1.218, 11.79], [0.684, 6.24, 7.904], [6.801, 9.717, 12.013], [0.181, 1.954, 5.682], [3.672, 9.9, 7.986], [10.134, 7.625, 10.149], [10.15, 7.222, 5.706], [4.414, 3.866, 9.626], [7.643, 7.976, 5.784], [10.292, 6.254, 9.244], [6.54, 6.491, 7.582], [8.519, 3.264, 5.414], [4.944, 10.23, 10.234], [1.348, 8.277, 12.184], [5.299, 6.483, 8.594], [2.772, 0.63, 7.384], [3.716, 3.159, 12.973], [8.287, 10.139, 11.46], [7.267, 3.893, 7.636], [9.726, 9.904, 8.855], [2.024, 5.124, 11.104], [4.418, 3.445, 8.085], [9.18, 8.419, 6.21], [9.658, 9.838, 5.534], [4.358, 3.107, 6.515], [4.987, 6.878, 5.503], [2.139, 1.494, 8.613], [10.312, 4.89, 12.987], [1.559, 10.446, 6.542], [4.189, 8.689, 12.259], [0.732, 6.16, 6.274], [6.57, 6.749, 5.993], [5.222, 7.945, 9.243], [3.713, 6.039, 6.166], [9.44, 8.628, 7.829], [3.912, 6.239, 7.77], [4.877, 2.688, 10.639], [4.163, 9.171, 9.309], [2.99, 6.409, 11.473], [8.556, 4.02, 8.591], [9.779, 0.637, 7.778], [4.762, 0.802, 12.57], [9.891, 6.474, 12.548], [2.232, 6.563, 5.773], [0.26, 2.233, 10.489], [5.341, 5.257, 9.702], [9.331, 9.097, 12.185], [8.33, 3.115, 9.908], [10.308, 7.851, 11.774], [7.074, 5.351, 5.343], [8.817, 5.601, 8.914], [9.361, 3.797, 12.156], [9.993, 3.36, 6.105], [0.673, 5.358, 10.248], [2.574, 1.264, 11.177], [3.708, 4.437, 5.818], [0.566, 10.242, 9.793], [3.584, 1.677, 6.426], [1.373, 4.638, 12.5], [7.146, 3.866, 6.011], [2.915, 4.186, 10.16], [2.83, 8.616, 10.049], [8.439, 9.975, 9.853], [2.836, 8.025, 11.551], [5.812, 2.971, 5.781], [0.962, 2.715, 20.45], [0.712, 6.618, 24.604], [7.715, 6.617, 24.597], [4.214, 10.499, 23.126], [5.964, 2.663, 24.227], [7.714, 0.001, 23.128], [5.964, 4.134, 22.834], [9.466, 6.662, 22.641], [9.463, 2.663, 24.234], [4.17, 0.177, 21.014], [4.176, 9.417, 18.997], [9.359, 1.256, 15.74], [0.789, 9.339, 19.379], [5.965, 6.661, 22.641], [9.465, 4.134, 22.843], [4.395, 4.174, 19.115], [4.17, 8.02, 20.674], [4.241, 5.503, 20.957], [9.509, 2.236, 17.374], [7.715, 5.248, 23.124], [7.71, 3.811, 24.654], [0.688, 5.505, 20.999], [0.714, 5.25, 23.13], [7.69, 4.464, 19.023], [4.027, 9.612, 16.988], [7.986, 3.516, 17.266], [0.613, 4.333, 19.3], [2.499, 1.44, 20.588], [6.326, 3.13, 19.64], [9.502, 5.617, 18.9], [2.461, 1.414, 22.644], [2.463, 9.387, 22.843], [9.586, 1.463, 20.547], [0.692, 0.18, 21.021], [2.384, 0.275, 18.963], [0.712, 0.001, 23.13], [5.966, 1.411, 22.644], [5.922, 6.955, 20.396], [2.46, 6.665, 22.646], [9.173, 3.115, 19.569], [4.214, 5.249, 23.125], [10.18, 4.658, 14.519], [4.216, 6.616, 24.6], [2.466, 5.214, 19.043], [9.463, 9.385, 22.838], [4.215, 3.808, 24.652], [7.65, 8.006, 20.486], [5.965, 9.383, 22.837], [5.845, 1.417, 20.49], [7.749, 0.666, 20.913], [7.738, 5.472, 20.924], [0.713, 1.368, 24.605], [2.34, 8.138, 18.878], [9.388, 7.006, 20.47], [2.464, 2.663, 24.23], [5.613, 8.048, 18.623], [7.712, 9.059, 24.654], [0.711, 9.061, 24.655], [0.736, 8.013, 20.88], [4.002, 2.685, 20.425], [2.512, 6.796, 20.503], [2.463, 7.913, 24.231], [4.215, 9.058, 24.654], [0.714, 3.811, 24.657], [9.762, 8.273, 18.805], [7.714, 1.368, 24.604], [5.951, 5.538, 18.811], [4.213, 1.366, 24.599], [2.464, 4.135, 22.841], [9.463, 1.414, 22.647], [5.964, 7.911, 24.227], [9.463, 7.912, 24.227], [7.639, 9.415, 18.085], [9.925, 0.641, 18.73], [0.288, 1.626, 14.055], [5.652, 0.353, 18.888], [2.651, 1.06, 16.65], [4.869, 7.617, 16.34], [9.841, 6.912, 16.184], [2.602, 4.488, 15.374], [4.082, 3.229, 17.499], [6.072, 1.622, 15.861], [6.121, 5.035, 12.657], [0.58, 3.398, 17.489]]}, "structure_after_r2SCAN": {"cell_angstrom": [10.5, 10.5, 30.0], "elements": "Si Si Si Si O Si O O O O O O O O Si O Si O O O O Si Si O Si O Si Si O Si O Si O O Si O O Si Si O Si O O O Si O Si O O O O O O O O Si O O O Si O O O O O O Si O O O Si O O O O Hf Hf Hf O O Hf O Hf O Hf O O Hf O O Hf Hf O O Hf Hf O O Hf Hf O O O O Hf O O Hf O Hf O O Hf O O O O O O O Hf O O O O Hf Hf O O O O O Hf Hf O O O O O O O O Hf Hf Tl O Tl O Tl Tl Cs Cs O Cs Cs O", "tags": "101101010100101010011001100100000010100100011100110111110010110101011110122222222111122111122121111111221112212121212212111211212211122212122222111111111111", "positions_angstrom": [[5.168, 9.974, 11.811], [0.029, 0.477, 6.334], [3.867, 2.061, 11.871], [1.399, 1.159, 10.034], [0.359, 4.674, 5.695], [9.295, 2.56, 11.089], [9.82, 3.483, 7.717], [8.624, 1.215, 11.772], [0.684, 6.24, 7.904], [6.778, 9.728, 11.992], [0.181, 1.954, 5.682], [3.672, 9.9, 7.986], [10.141, 7.621, 10.138], [10.15, 7.222, 5.706], [4.408, 3.877, 9.632], [7.643, 7.976, 5.784], [10.3, 6.242, 9.256], [6.54, 6.491, 7.582], [8.519, 3.264, 5.414], [4.923, 10.233, 10.233], [1.33, 8.291, 12.17], [5.299, 6.483, 8.594], [2.772, 0.63, 7.384], [3.656, 3.188, 12.928], [8.266, 10.138, 11.448], [7.267, 3.893, 7.636], [9.726, 9.904, 8.855], [2.018, 5.111, 11.139], [4.418, 3.445, 8.085], [9.18, 8.419, 6.21], [9.658, 9.838, 5.534], [4.358, 3.107, 6.515], [4.987, 6.878, 5.503], [2.139, 1.494, 8.613], [10.272, 4.891, 12.983], [1.559, 10.446, 6.542], [4.152, 8.718, 12.257], [0.732, 6.16, 6.274], [6.57, 6.749, 5.993], [5.227, 7.957, 9.215], [3.713, 6.039, 6.166], [9.44, 8.628, 7.829], [3.912, 6.239, 7.77], [4.858, 2.682, 10.628], [4.155, 9.166, 9.314], [2.968, 6.406, 11.5], [8.556, 4.02, 8.591], [9.779, 0.637, 7.778], [4.748, 0.827, 12.56], [9.876, 6.468, 12.525], [2.232, 6.563, 5.773], [0.252, 2.221, 10.477], [5.346, 5.258, 9.696], [9.302, 9.085, 12.155], [8.334, 3.092, 9.887], [10.295, 7.848, 11.771], [7.074, 5.351, 5.343], [8.817, 5.601, 8.914], [9.339, 3.804, 12.121], [9.993, 3.36, 6.105], [0.679, 5.34, 10.247], [2.565, 1.244, 11.166], [3.708, 4.437, 5.818], [0.569, 10.232, 9.778], [3.584, 1.677, 6.426], [1.334, 4.637, 12.522], [7.146, 3.866, 6.011], [2.91, 4.206, 10.154], [2.828, 8.584, 10.035], [8.432, 9.981, 9.836], [2.819, 8.021, 11.554], [5.812, 2.971, 5.781], [0.691, 2.488, 20.674], [0.443, 6.404, 24.855], [7.447, 6.404, 24.848], [3.946, 10.285, 23.378], [5.696, 2.45, 24.478], [7.446, -0.213, 23.379], [5.696, 3.92, 23.085], [9.198, 6.449, 22.892], [9.195, 2.449, 24.485], [3.896, -0.046, 21.254], [3.904, 9.2, 19.266], [9.079, 1.203, 15.952], [0.528, 9.109, 19.602], [5.697, 6.448, 22.892], [9.197, 3.921, 23.094], [4.134, 3.971, 19.374], [3.912, 7.811, 20.939], [3.986, 5.288, 21.199], [9.238, 2.077, 17.647], [7.446, 5.035, 23.375], [7.442, 3.597, 24.905], [0.422, 5.294, 21.248], [0.446, 5.037, 23.381], [7.415, 4.25, 19.317], [3.748, 9.38, 17.236], [7.768, 3.433, 17.489], [0.362, 4.125, 19.566], [2.225, 1.212, 20.843], [6.048, 2.901, 19.856], [9.24, 5.384, 19.192], [2.193, 1.201, 22.895], [2.195, 9.173, 23.094], [9.321, 1.226, 20.792], [0.428, -0.045, 21.259], [2.12, 0.071, 19.188], [0.444, -0.213, 23.381], [5.698, 1.198, 22.895], [5.665, 6.74, 20.665], [2.192, 6.452, 22.897], [8.885, 2.868, 19.799], [3.946, 5.036, 23.376], [10.059, 4.637, 14.506], [3.948, 6.402, 24.851], [2.202, 4.996, 19.307], [9.195, 9.172, 23.089], [3.947, 3.595, 24.903], [7.403, 7.792, 20.729], [5.697, 9.17, 23.088], [5.563, 1.201, 20.741], [7.476, 0.45, 21.134], [7.462, 5.257, 21.18], [0.445, 1.155, 24.856], [2.095, 7.919, 19.138], [9.14, 6.789, 20.732], [2.196, 2.449, 24.481], [5.363, 7.85, 18.89], [7.444, 8.846, 24.906], [0.443, 8.847, 24.906], [0.472, 7.811, 21.125], [3.721, 2.46, 20.646], [2.256, 6.589, 20.76], [2.195, 7.7, 24.482], [3.946, 8.844, 24.905], [0.446, 3.598, 24.908], [9.521, 8.023, 19.021], [7.446, 1.155, 24.854], [5.693, 5.334, 19.058], [3.945, 1.153, 24.85], [2.196, 3.922, 23.092], [9.195, 1.2, 22.898], [5.696, 7.698, 24.478], [9.195, 7.699, 24.478], [7.431, 9.237, 18.405], [9.675, 0.427, 18.954], [0.032, 1.68, 14.323], [5.357, 0.162, 19.124], [2.398, 0.852, 16.881], [4.878, 7.571, 16.572], [9.067, 6.372, 16.484], [2.372, 4.427, 15.641], [3.807, 3.061, 17.732], [5.808, 1.464, 16.286], [6.144, 4.743, 12.881], [0.299, 3.234, 17.714]]}, "run_times": ["melt and quench of 2 cells with the learned potential PET-MAD, 64 runs (156 atoms): 1,880 to 4,487 s each on 4 vCPUs (AMD EPYC, Intel Xeon).", "r²SCAN relaxation, 124 runs (156 atoms): 123 to 1,184 s each on 16 vCPUs (AMD EPYC, Intel Xeon).", "HSE06 single point, 4 runs (156 atoms): 455 to 1,571 s each on 16 vCPUs (AMD EPYC, Intel Xeon)."]}